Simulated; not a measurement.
{"formula": "LiSrAlF6", "space_group": "P-31c", "property": "the elastic constants, and the bulk, shear and Young's moduli", "method": {"name": "small strains, starting from the crystal as relaxed in vdW-DF2", "program": "VASP 6.6.1", "run_in": "vdW-DF2", "as_run": ["VASP strained the relaxed crystal, in vdW-DF2."], "in_general": "The cell is strained slightly along each independent direction, its atoms are relaxed, and the elastic constants are read from the stresses, in the ground state's own method and magnetic order. The moduli are Hill's means for a dense polycrystal at 0 K. They say how a perfect crystal gives at first, and nothing of when it yields or breaks. Our DFT code, VASP or ABINIT gives the forces and stresses, and our own scripts fit the constants to them. Outside our DFT code they also relax the atoms, and they correct VASP's stress for its cutoff."}, "notes": ["VASP strained the relaxed crystal, in vdW-DF2."], "structure": {"cell": {"a": 5.172, "c": 10.414}, "sites": [["Li", "2c", "1/3", "2/3", 0.25], ["Sr", "2b", 0, 0, 0], ["Al", "2d", "2/3", "1/3", 0.25], ["F", "12i", 0.0287, 0.3868, 0.6484]], "relaxed_in": "vdW-DF2", "starting_structure": "a calculated one from the Materials Project"}, "values": {"bulk_modulus_in_GPa": 60, "shear_modulus_in_GPa": 30, "Young's_modulus_in_GPa": 78}, "notes_on_the_results": {"notes": ["Elastic constants in GPa (atoms relaxed under strains of about 1%, x along a and y in the plane of a and b): C₁₁ = 98.7, C₁₂ = 36.6, C₁₃ = 44.3, C₃₃ = 96.1, C₄₄ = 42.9, C₁₅ = 18.9.", "A polycrystal, by Hill's mean: bulk modulus 60.4 GPa, shear modulus 30.3 GPa, Young's modulus 78.0 GPa, Poisson's ratio 0.29."]}, "run_times": {"this_calculation": ["The learned potential PET-OMat, finite-difference Hessian to precondition DFT's relaxation, 5 runs (18 atoms): 10 to 11 s each on 4 vCPUs (AMD EPYC), summing to 52 s.", "VASP, vdW-DF2 relaxation in a fixed cell for the elastic constants, 5 runs (18 atoms, 108 k-points): from 78 s (2 steps) to 5.3 min (3 steps) on 32 vCPUs, summing to 19 min.", "Together these used 10 vCPU-hours."]}}